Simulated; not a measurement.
{"formula": "Cs3Np3SnSe8", "space_group": "R-3m", "property": "relaxed structure and formation energy", "method": {"name": "r²SCAN+rVV10", "program": "dft", "known_error": "On compounds of Pa to Cm in our tests, with or without rVV10, it missed over 50 measured formation enthalpies by 0.07 to 0.08 eV per atom and 147 volumes by 2.2% on average."}, "notes": ["A learned potential took the relaxation's first steps, and DFT finished it. No distortion of lower symmetry was looked for, except any that an order of spins or orbitals brings, so the crystal may be unstable against one.", "The values with spin–orbit coupling rest on a further run, with no atom moved and the spins started along c. All the others leave it out. With Pa to Cm we haven't tested the coupling's effect on the formation energy against measurement, and it can differ much between functionals and between programs.", "The hull is built from a list of measured and predicted phases of these elements, in the same method. Most of those were relaxed by a learned potential and then loosely by DFT, which in a few left the potential's cell as it was.", "In our tests the cohesive energies of Th to Cm missed by up to 1 eV per atom.", "The states at the Fermi level are averaged over about 0.1 eV.", "A label such as Se1 counts that element's sites, in the structure's order.", "The formation energy is relative to bcc Cs, α-Np, grey Sn and trigonal Se.", "Our list of phases has no other structure of this formula, so none was compared.", "A partly filled 5f shell has several states in r²SCAN, and a calculation can end in one that is up to 0.1 eV per atom above the lowest, with another gap and another ranking of the magnetic orders.", "The moments on neptunium are the spins alone, without the orbital moment, which opposes the spin and is usually as large or larger. The real moments on neptunium, and their order, may be quite different, or they may vanish.", "Neptunium has no stable isotope, so this crystal is radioactive.", "r²SCAN+rVV10 can give a metal moments that are too large, or that the real one lacks, and can choose the wrong order."], "caution": "Some of these results are doubtful; see the notes after them.", "values": {"formation_energy_eV_per_atom": -1.52, "energy_above_hull_meV_per_atom": 32, "cohesive_energy_eV_per_atom": 4.33, "band_gap_eV": 0.0, "states_at_fermi_level_per_eV_per_atom": 0.31, "unenhanced_sommerfeld_coefficient_mJ_per_K2_per_mol_of_atoms": 0.74, "density_g_per_cm3": 5.9, "volume_Å3_per_atom": 34.92, "magnetic_order": "ferromagnetic", "kind_of_order_is_decided_in_this_method": false, "net_moment_μB_per_formula_unit": 10.85, "formation_energy_with_spin_orbit_eV_per_atom": -1.49, "band_gap_with_spin_orbit_eV": 0.0, "states_at_fermi_level_with_spin_orbit_per_eV_per_atom": 0.32, "dimensions_of_bonding": 3, "is_polar": false, "nearest_neighbours_Å": {"Sn–Se": 2.87, "Np–Se": 2.9, "Cs–Se": 3.59}, "neighbours": {"Cs": "6 Se (2 at 3.59 and 4 at 3.61 Å)", "Np": "6 Se (4 at 2.90 and 2 at 2.91 Å) [NpSe₆ octahedron, angles 85 to 95°]", "Sn": "6 Se at 2.87 Å [SnSe₆ octahedron, angles 86 to 94°]", "Se1": "3 Np at 2.91 Å and 3 Cs at 3.59 Å", "Se2": "1 Sn at 2.87 Å, 2 Np at 2.90 Å and 2 Cs at 3.61 Å"}, "lowest_mixture_of_other_formulas": [{"formula": "CsNpSe2", "space_group": "P6_3/mmc", "share_of_atoms": 0.4, "formation_energy_eV_per_atom": -1.803, "structure_is_from": "Alexandria"}, {"formula": "Np3Se5", "space_group": "Pnma", "share_of_atoms": 0.267, "formation_energy_eV_per_atom": -1.8, "structure_is_from": "the Materials Project"}, {"formula": "Cs2SnSe3", "space_group": "C2/m", "share_of_atoms": 0.2, "formation_energy_eV_per_atom": -1.111, "structure_is_from": "the Materials Project"}, {"formula": "CsSnSe2", "space_group": "Pnma", "share_of_atoms": 0.133, "formation_energy_eV_per_atom": -0.961, "structure_is_from": "Alexandria"}], "energy_above_that_mixture_meV_per_atom": 32}, "structure": {"cell": {"a": 8.492, "c": 25.162}, "sites": [["Cs", "9d", 0.5, 0, 0.5], ["Np", "9e", 0.5, 0, 0], ["Sn", "3a", 0, 0, 0], ["Se", "6c", 0, 0, 0.2708], ["Se", "18h", 0.1686, 0.8314, 0.6059]], "relaxed_in": "r²SCAN+rVV10", "before_relaxation": {"source": "a calculated one from the Alexandria database", "space_group": "R-3m", "cell": {"a": 8.579, "c": 25.109}, "sites": [["Cs", "9d", 0.5, 0, 0.5], ["Np", "9e", 0.5, 0, 0], ["Sn", "3a", 0, 0, 0], ["Se", "6c", 0, 0, 0.2722], ["Se", "18h", 0.1582, 0.8418, 0.6062]]}}, "notes_on_the_results": {"notes": ["Another state ties with parallel spins, which are shown by convention.", "Through its 6 Se, Np shares edges with 4 Np and 2 Sn. Through its 6 Se, Sn shares edges with 6 Np. That count leaves out Cs.", "The magnetic order is undecided, since the lowest states are too close to rank with confidence.", "Its Fermi level lies about 0.5 eV below a gap of about 0.7 eV, with 2 holes between them for every 15 atoms. r²SCAN puts the filled 5f levels of neptunium too high and the empty ones too low, which can close a gap, and then makes its magnetic order unreliable."]}, "run_times": {"relaxation_and_ground_state": ["The learned potential PET-OMat, first guess at the structure, which DFT may not use (15 atoms): 11 s on 4 vCPUs (AMD EPYC).", "r²SCAN+rVV10 single point (15 atoms, 25 k-points, spin-polarised): 4.7 min on 4 vCPUs (Intel Xeon).", "r²SCAN+rVV10 single point, 10 runs (spin-polarised): from 18 s (15 atoms, 108 k-points, light settings) to 20 min (30 atoms, 54 k-points, light settings) on 16 vCPUs, summing to 38 min.", "r²SCAN+rVV10 single point, 2 runs (60 atoms, 64 k-points, spin-polarised): 12 min (light settings) and 83 min on 32 vCPUs (Intel Xeon).", "r²SCAN+rVV10 relaxation (15 atoms, 108 k-points, spin-polarised, 6 steps): 7.3 min on 16 vCPUs (Intel Xeon).", "r²SCAN+rVV10 relaxation, 3 runs (30 atoms, spin-polarised): from 1.8 h (48 k-points, 4 steps) to 3.6 h (48 k-points, 8 steps) on 32 vCPUs (Intel Xeon), summing to 8.4 h.", "r²SCAN+rVV10 relaxation, with its SCF unconverged, 5 runs (spin-polarised): from 9.1 min (30 atoms, 48 k-points) to 94 min (60 atoms, 25 k-points) on 16 vCPUs, summing to 3.2 h.", "r²SCAN+rVV10 relaxation, out of memory (60 atoms, 25 k-points, spin-polarised): 10 s on 32 vCPUs (Intel Xeon).", "r²SCAN+rVV10 single point, with its SCF unconverged (60 atoms, 64 k-points, spin-polarised): 51 min on 32 vCPUs (Intel Xeon).", "r²SCAN+rVV10 single point, out of memory (60 atoms, 64 k-points, spin-polarised): 3 s on 32 vCPUs (Intel Xeon).", "r²SCAN+rVV10 single point with band energies, 2 runs (15 atoms, 256 k-points, spin-polarised): 2.7 min (bands at 17 k-points) and 3.4 min (bands at 65 k-points) on 16 vCPUs (Intel Xeon).", "r²SCAN+rVV10 single point with density of states (15 atoms, 50 k-points, 400-point k-mesh for the density of states, spin-polarised): 1.9 min on 16 vCPUs (Intel Xeon).", "r²SCAN+rVV10+SOC single point with density of states (15 atoms, 50 k-points, 400-point k-mesh for the density of states): 26 min on 16 vCPUs (Intel Xeon).", "Together these used 419 vCPU-hours."]}}